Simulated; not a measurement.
{"material": "amorphous Ta₅₂Nb₄₁Ge₇ oxide", "nominal_atomic_percent": {"Ge": 2.02, "Nb": 11.83, "O": 71.14, "Ta": 15.01}, "how_its_cells_were_made": "The learned potential PET-MAD-S 1.6 cooled 6 melts of about 97 atoms (starting temperature 4100 to 4400 K) at 90 to 98 K/ps, with its pressure corrected to DFT's, to 45% of their starting temperature, and then to 300 K in a few ps. VASP, in r²SCAN+rVV10 without spin, then relaxed each glass's atoms and volume at 0 K. Springs kept the hot anions from pairing. So fast a quench leaves more disorder than a real glass has, and the composition may really crystallise or unmix.", "cell": "Number 3 of 6. One cell's values scatter about the glass's.", "atoms_in_the_cell": {"Ge": 2, "Nb": 11, "O": 69, "Ta": 15}, "structure": {"method": "A learned potential's quench, last relaxed in r²SCAN+rVV10 by our DFT code.", "cubic_cell_side_angstrom": 11.397, "positions_angstrom": {"Ge": [[0.05, 2.08, 2.99], [6.19, 6.07, 8.51]], "Nb": [[7.64, 4.31, 11.08], [5.06, 3.12, 2.11], [0.1, 5.29, 3.81], [4.68, 0.08, 7.16], [10.5, 4.91, 9.04], [10.55, 2.09, 11.1], [9.11, 7.97, 8.04], [6.18, 0.09, 0.32], [11.08, 10.47, 4.55], [1.6, 7.24, 10.5], [8.36, 4.41, 6.71]], "O": [[4.59, 6.89, 8.54], [6.47, 9.27, 3.99], [11.29, 3.44, 4.08], [2.79, 5.55, 10.19], [4.1, 0.04, 5.38], [8.56, 4.73, 4.9], [10.02, 3.79, 7.5], [4.09, 7.74, 2.83], [5.01, 4.53, 8.56], [6.06, 7.5, 0.66], [2.29, 7.15, 0.87], [10.61, 10.88, 6.25], [9.22, 6.03, 7.92], [4.24, 2.28, 3.62], [0.14, 8.57, 4.7], [1.19, 5.13, 2.25], [8.4, 8.53, 0.99], [2.59, 8.26, 9.36], [8.08, 11.39, 1.18], [5.52, 1.57, 7.81], [0.56, 10.49, 8.93], [2.95, 0.9, 7.75], [9.48, 5.19, 10.45], [0.29, 8.53, 10.84], [6.96, 6.88, 3.22], [4.38, 0.35, 11.18], [1.47, 10.98, 4.39], [7.6, 3.74, 9.07], [6.57, 4.03, 3.05], [6.07, 3.79, 0.39], [2.24, 8.88, 6.43], [6.81, 1.08, 10.15], [8.26, 5.1, 1.29], [10.75, 2.63, 1.5], [5.95, 1.49, 1.6], [6.73, 9.77, 10.55], [7.52, 2.79, 6.68], [10.33, 0.38, 10.24], [10.85, 10.41, 1.09], [4.3, 9.99, 8.22], [8.88, 1.13, 8.22], [1.07, 1.09, 11.35], [0.05, 5.77, 5.69], [8.23, 8.21, 6.27], [3.58, 2.54, 0.94], [9.93, 5.94, 3.14], [11.0, 7.94, 7.33], [11.29, 3.28, 9.93], [6.86, 5.96, 10.18], [4.01, 4.9, 2.35], [5.7, 10.0, 1.56], [6.42, 10.65, 6.63], [6.84, 5.58, 6.98], [10.57, 0.72, 3.57], [2.03, 2.08, 5.3], [1.85, 6.55, 4.17], [9.22, 9.88, 8.24], [9.45, 9.8, 3.58], [1.7, 1.64, 2.6], [5.02, 8.17, 6.29], [2.5, 6.53, 7.19], [3.45, 11.32, 2.41], [9.13, 7.92, 9.93], [8.79, 2.69, 11.12], [2.26, 10.35, 0.13], [0.48, 6.16, 9.31], [0.12, 1.5, 7.62], [7.04, 7.81, 8.61], [2.17, 3.8, 7.85]], "Ta": [[3.29, 5.22, 8.49], [7.32, 8.06, 10.68], [6.61, 9.01, 5.8], [2.77, 6.25, 2.49], [0.87, 7.48, 6.04], [9.16, 10.03, 1.75], [3.57, 8.32, 7.61], [1.75, 2.12, 7.11], [7.27, 1.99, 8.54], [0.55, 10.46, 10.85], [5.77, 8.31, 2.35], [2.99, 0.83, 4.0], [7.93, 5.34, 3.14], [2.82, 0.8, 0.83], [10.39, 11.34, 8.17]]}}, "density": {"method": "The volume that VASP's r²SCAN+rVV10 gave after the learned potential's quench.", "known_error": "It was 4% from the measured density (root mean square) in 45 oxide glasses and dense films.", "g_per_cm3": 5.59}, "thermal_conductivity": {"method": "Calculated by the harmonic theory of Allen and Feldman, in r²SCAN+rVV10 without spin, by our plane-wave PAW DFT code. That relaxed the cell's atoms again at its volume, to 0.003 eV/Å, and found its force constants by perturbation theory, at 500 eV and Γ. They were interpolated to 4×4×4 wavevectors, with the long-ranged forces of the Born charges. A mode's diffusivity sums its couplings to the others by the heat flux, and we gave that sum's delta function a Gaussian's standard deviation of 1.1 meV, which is four spacings of the lower half of the modes. The modes have Bose–Einstein statistics, and the structure is frozen at every temperature. Anharmonicity, the long free paths of sound waves, any electrons' heat and a film's interfaces are left out.", "known_error": "It usually reads low, and it failed its check on films. For about 55 bulk oxide glasses at room temperature, it gave a median 0.8 of the measured value, and 0.65 to 1.1 for eight in ten. About a quarter of those were measured as diffusivities, which we multiplied by our own heat capacities. For 19 oxide and nitride films the median was 0.8 too, but that range was 0.5 to 1.6, and it predicted the changes between one laboratory's films no better than assuming none. In–Zn and In–Ga–Zn oxides read 0.45 to 0.75, and no oxide of Hf or Zr could be checked. Other temperatures are nearly unchecked, and the cold values can be much lower still, as Si₃N₄'s was at 100 K.", "at_300_k_w_per_m_k": 0.587, "along_x_y_and_z_at_300_k_w_per_m_k": [0.597, 0.608, 0.558], "by_temperature_w_per_m_k": {"100 K": 0.331, "150 K": 0.431, "200 K": 0.5, "250 K": 0.55, "300 K": 0.587, "400 K": 0.637, "500 K": 0.667, "600 K": 0.686}}, "dielectric_response": {"method": "Perturbation theory in r²SCAN+rVV10 by our DFT code, on a shifted 2×2×2 mesh, with the ions' part from the harmonic modes at Γ. One soft mode can dominate that part in a cell.", "known_error": "These weren't themselves checked against measurements. In 356 oxide cells both constants were a median 2% above those of a method in VASP, whose static constant erred by about 25% against measured oxides. That one was 1.6 to 1.8 times too high for five of nine films with much La or Zr, and only 0.4 to 0.6 of the four highest measured constants, those of Nb₂O₅, SrTa₂O₆, LaLuO₃ and a bismuth borate.", "electronic_dielectric_constant": 4.06, "static_dielectric_constant": 19.4, "mean_born_charges_e": {"Ge": 4.05, "Nb": 6.35, "O": -2.45, "Ta": 6.06}}, "run_times": ["r²SCAN+rVV10 relaxation, perturbation theory with a field and Allen–Feldman sums in our DFT code (97 atoms): 606 s on 16 vCPUs (AMD EPYC)."]}